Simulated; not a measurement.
{"material": "amorphous Si₈₃Zr₁₇ oxide", "family": "silicate glasses and oxynitrides", "design": {"base": "Si", "second": "Zr", "second_percent": 17, "third": null, "third_percent": 0, "fourth": null, "fourth_percent": 0, "nitrogen": 0}, "nominal_atomic_percent": {"O": 66.67, "Si": 27.67, "Zr": 5.67}, "method": "One cell of this glass, which learned potentials quenched from the melt and DFT then relaxed. One cell's values scatter about the glass's. Springs kept the hot anions from pairing. So fast a quench leaves more disorder than a real glass has, and the composition may really crystallise or unmix. VASP then calculated the cells in r²SCAN+rVV10 at one k-point, without spin. A cell counts as relaxed if no force is over 0.15 eV/Å. A learned potential proposes how the ions follow a strain or a field, and directions in which it slides are pinned. That can leave one cell's modulus a fifth too high. The moduli are Voigt's averages, an upper bound. Neighbours are counted within 1.32 times the cation's usual distance to its three nearest anions, and their means are over the cations. The mean bond length averages each kind of bond's median. The formation energy is from the elements' crystals and molecules, whose runs had their own cutoff and k-meshes, with no correction. The electrons' responses are plain r²SCAN's. The spectrum is of independent electrons on a finer mesh, with the empty bands raised by HSE06's shift. Tauc's line is fitted where α is 30,000 to 200,000 per cm, and no gap is given where it ends well below the cells' lowest transitions. The index is at 633 nm, from ε∞ in a finite field, with that spectrum's dispersion.", "check_against_measurements": {"summary": "Against measurements on dense films and bulk glasses of oxides and oxynitrides, this method's mean error, and its root-mean-square error in a change, were: density 1% low and 5% (45 cases); Young's modulus 18% low and 21% (29 cases); index 1% high and 3% (34 cases); dielectric constant κ 3% low and 37% (76 cases); Tauc gap 13% low and 23% (31 cases, and 1 with no value). Over amorphous materials of all sorts, they were 1% high and 2% for 50 bond lengths, and 1% high and 13% for 53 coordination numbers. No formation energy or thermal conductivity was compared.", "properties": {"density": {"bar": "met", "least_change_taken_as_resolved": "12%"}, "Young's modulus": {"bar": "missed, with an error in a change of 21% (23% among films), against a bar of 11% and 64% for predicting no change", "least_change_taken_as_resolved": "26%"}, "refractive index": {"bar": "missed, with an error in a change of 4.1% among films, against a bar of 3.5% and 19% for predicting no change", "least_change_taken_as_resolved": "7%"}, "dielectric constant κ": {"bar": "missed, with an error in a change of 37% (45% among films), against a bar of 15% and 90% for predicting no change", "least_change_taken_as_resolved": "57%"}, "Tauc gap": {"bar": "missed, with an error in a change of 23%, against a bar of 9% and 39% for predicting no change", "least_change_taken_as_resolved": "26%"}, "mean bond length": {"bar": "missed, with an error in a change of 2.7% among films, against a bar of 2% and 22% for predicting no change", "least_change_taken_as_resolved": "4%"}, "mean coordination number": {"bar": "missed, with an error in a change of 13% (15% among films), against a bar of 10% and 69% for predicting no change", "least_change_taken_as_resolved": "17%"}}}, "atoms_in_the_cell": {"O": 68, "Si": 28, "Zr": 6}, "density_g_per_cm3": 2.563, "youngs_modulus_gpa": 63.186, "mean_coordination": 4.294, "mean_bond_length_angstrom": 1.724, "formation_energy_ev_per_atom": -3.064, "static_dielectric_constant": 5.197, "refractive_index": 1.544, "tauc_gap_ev": 6.11, "bulk_modulus_gpa": 37.742, "shear_modulus_gpa": 25.875, "electronic_dielectric_constant": 2.349, "hse06_gap_between_levels_at_gamma_ev": 5.124, "failures": [], "structure_from_the_learned_potential": {"cubic_cell_side_angstrom": 11.649, "positions_angstrom": {"O": [[6.282, 5.01, 7.936], [11.328, 4.415, 3.953], [1.802, 9.225, 8.225], [0.679, 7.053, 4.402], [7.916, 1.16, 5.981], [10.098, 7.415, 5.919], [6.514, 4.25, 3.263], [10.796, 8.092, 9.166], [8.585, 1.633, 9.658], [11.303, 3.802, 8.833], [3.948, 4.659, 2.529], [2.596, 8.054, 5.933], [5.454, 0.415, 6.127], [9.517, 1.739, 0.386], [0.617, 11.324, 7.162], [5.244, 8.269, 1.466], [11.194, 1.176, 10.041], [1.479, 0.637, 0.228], [1.693, 3.877, 7.321], [9.56, 11.033, 10.721], [10.202, 0.082, 5.59], [7.773, 7.562, 1.467], [4.109, 0.531, 0.646], [8.423, 4.222, 0.035], [6.528, 3.394, 9.947], [4.293, 4.728, 9.64], [1.573, 2.634, 10.2], [3.265, 1.869, 6.43], [6.465, 1.354, 8.306], [9.639, 3.666, 2.144], [6.062, 2.966, 6.24], [0.976, 0.504, 4.712], [6.89, 9.554, 3.133], [10.342, 9.062, 0.689], [5.818, 5.394, 1.09], [1.134, 6.665, 7.744], [8.408, 11.645, 3.591], [1.348, 5.0, 1.418], [11.561, 2.158, 6.588], [10.39, 6.911, 2.33], [2.242, 11.344, 2.438], [8.167, 10.443, 1.109], [1.332, 5.19, 10.373], [8.459, 5.786, 4.236], [0.496, 7.233, 0.314], [3.982, 4.439, 6.838], [8.947, 6.502, 8.816], [10.864, 4.843, 6.59], [2.765, 2.253, 1.971], [6.515, 6.088, 10.249], [8.458, 8.742, 10.513], [0.226, 2.354, 2.702], [3.0, 7.526, 3.319], [3.032, 6.617, 0.192], [6.367, 1.061, 11.041], [3.493, 7.122, 8.245], [9.696, 6.732, 11.351], [5.527, 2.716, 1.31], [6.142, 6.938, 3.409], [1.504, 9.587, 4.182], [2.414, 3.737, 4.753], [1.852, 0.014, 9.408], [6.024, 5.505, 5.453], [6.345, 0.342, 2.004], [9.638, 2.255, 4.302], [11.023, 3.777, 11.46], [3.299, 11.107, 7.335], [3.427, 11.399, 4.727]], "Si": [[9.699, 0.961, 10.62], [5.65, 4.476, 6.587], [0.011, 0.616, 6.008], [2.653, 0.792, 1.335], [9.086, 9.792, 11.619], [6.976, 1.862, 9.76], [2.85, 3.393, 6.206], [1.126, 1.054, 10.382], [5.59, 1.164, 0.832], [9.463, 7.592, 9.887], [6.894, 5.622, 4.091], [1.548, 6.033, 0.227], [0.009, 3.631, 7.242], [2.006, 11.1, 4.0], [5.422, 4.129, 2.064], [10.598, 3.106, 3.319], [9.004, 0.862, 4.823], [10.649, 7.483, 0.879], [6.52, 1.477, 6.693], [0.414, 3.772, 10.258], [9.639, 3.349, 0.582], [1.932, 8.027, 4.428], [5.913, 4.815, 9.491], [3.857, 0.369, 6.138], [7.466, 10.929, 2.48], [2.238, 7.863, 7.484], [1.875, 10.82, 8.037], [6.58, 8.157, 2.368]], "Zr": [[10.473, 6.276, 4.248], [10.601, 6.699, 7.583], [1.766, 3.681, 2.85], [4.08, 6.729, 1.888], [2.768, 5.374, 8.643], [7.588, 5.996, 0.205]]}}, "structure_relaxed_by_dft": {"cubic_cell_side_angstrom": 11.62, "positions_angstrom": {"O": [[6.262, 4.967, 7.939], [11.365, 4.349, 3.906], [1.826, 9.209, 8.243], [0.718, 6.984, 4.468], [7.908, 1.203, 5.986], [10.079, 7.407, 5.966], [6.491, 4.21, 3.265], [10.831, 8.059, 9.19], [8.533, 1.565, 9.613], [11.239, 3.914, 8.743], [3.937, 4.651, 2.501], [2.635, 8.05, 5.939], [5.441, 0.411, 6.055], [9.485, 1.756, 0.358], [0.595, 11.272, 7.144], [5.27, 8.232, 1.463], [11.151, 1.223, 9.954], [1.439, 0.744, 0.197], [1.668, 3.861, 7.263], [9.623, 10.994, 10.746], [10.149, 0.054, 5.576], [7.807, 7.548, 1.506], [4.05, 0.513, 0.618], [8.369, 4.241, 0.025], [6.513, 3.364, 9.946], [4.261, 4.664, 9.638], [1.541, 2.703, 10.087], [3.249, 1.865, 6.379], [6.395, 1.347, 8.274], [9.619, 3.671, 2.125], [6.017, 2.959, 6.206], [0.95, 0.496, 4.692], [6.876, 9.527, 3.155], [10.314, 9.04, 0.804], [5.824, 5.382, 1.095], [1.149, 6.651, 7.714], [8.344, 0.028, 3.589], [1.362, 4.947, 1.348], [11.496, 2.145, 6.566], [10.41, 6.855, 2.417], [2.145, 11.271, 2.377], [8.129, 10.453, 1.116], [1.293, 5.242, 10.318], [8.466, 5.703, 4.27], [0.519, 7.249, 0.385], [3.96, 4.435, 6.835], [8.958, 6.468, 8.873], [10.846, 4.856, 6.459], [2.786, 2.201, 2.049], [6.455, 6.082, 10.231], [8.482, 8.713, 10.545], [0.23, 2.31, 2.611], [3.003, 7.507, 3.311], [3.043, 6.611, 0.165], [6.321, 1.017, 11.007], [3.505, 7.089, 8.257], [9.721, 6.71, 11.39], [5.499, 2.698, 1.283], [6.165, 6.899, 3.415], [1.484, 9.543, 4.19], [2.436, 3.773, 4.716], [1.872, 0.078, 9.35], [6.011, 5.493, 5.453], [6.263, 0.32, 2.009], [9.644, 2.237, 4.277], [10.957, 3.81, 11.381], [3.275, 11.07, 7.248], [3.404, 11.393, 4.635]], "Si": [[9.679, 0.954, 10.578], [5.627, 4.465, 6.583], [11.607, 0.594, 5.991], [2.603, 0.785, 1.325], [9.095, 9.778, 0.033], [6.929, 1.826, 9.732], [2.843, 3.394, 6.168], [1.115, 1.118, 10.305], [5.533, 1.139, 0.817], [9.5, 7.569, 9.927], [6.895, 5.573, 4.096], [1.55, 6.042, 0.209], [11.613, 3.641, 7.16], [1.963, 11.059, 3.955], [5.413, 4.105, 2.048], [10.592, 3.064, 3.265], [8.97, 0.869, 4.817], [10.643, 7.461, 0.975], [6.485, 1.474, 6.663], [0.37, 3.833, 10.181], [9.593, 3.367, 0.559], [1.948, 7.994, 4.445], [5.884, 4.779, 9.495], [3.842, 0.367, 6.058], [7.411, 10.913, 2.489], [2.262, 7.852, 7.488], [1.878, 10.803, 8.008], [6.593, 8.126, 2.389]], "Zr": [[10.486, 6.196, 4.337], [10.595, 6.66, 7.613], [1.759, 3.671, 2.827], [4.08, 6.709, 1.87], [2.769, 5.343, 8.616], [7.574, 6.028, 0.189]]}}, "run_times": ["melt and quench on the learned potential PET-MAD-S 1.6 (with VASP's single points, to correct its pressure), 6 runs (99 to 102 atoms): 6,848 to 8,548 s each on 4 vCPUs (AMD EPYC).", "r²SCAN+rVV10 relaxation in VASP, 6 runs (99 to 102 atoms): 259 to 1,276 s each on 16 vCPUs (AMD EPYC, Intel Xeon).", "r²SCAN response to a field in VASP, 4 runs (99 to 102 atoms): 1,047 to 2,919 s each on 16 vCPUs (AMD EPYC, Intel Xeon).", "r²SCAN+rVV10 force constants in VASP, 4 runs (99 to 102 atoms): 476 to 983 s each on 16 vCPUs (AMD EPYC, Intel Xeon).", "r²SCAN+rVV10 elastic constants in VASP, 6 runs (99 to 102 atoms): 729 to 1,472 s each on 16 vCPUs (AMD EPYC, Intel Xeon).", "HSE06 levels in VASP, 4 runs (99 to 102 atoms): 172 to 222 s each on 16 vCPUs (AMD EPYC, Intel Xeon).", "r²SCAN optical spectrum in VASP, 4 runs (99 to 102 atoms): 531 to 1,055 s each on 16 vCPUs (AMD EPYC, Intel Xeon).", "r²SCAN response to a field in VASP (again, by damped steps, as the Born charges had missed their sum rule), 2 runs (99 to 102 atoms): 1,620 to 2,427 s each on 16 vCPUs (AMD EPYC, Intel Xeon)."]}